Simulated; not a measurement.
{"formula": "HfIr6Al5", "space_group": "Immm", "property": "Mössbauer parameters", "of": {"nucleus": "193Ir"}, "method": {"name": "r²SCAN", "program": "dft", "known_error": "These runs use's own PAW data, which differ from the ground state's."}, "notes": ["Spin–orbit coupling is left out, which can move the gradients at and beside Hf and Ir. In our tests it moved some heavy elements' by next to nothing, and Bi's in Bi₂Se₃ by over half."], "values": {"sites": {"Ir1": {"isomer_shift_mm_per_s": -0.03, "quadrupole_splitting_mm_per_s": 1.19, "Vzz_1e21_V_per_m2": 7.74, "asymmetry": 0.07, "Vzz_axis": "along b"}, "Ir2": {"isomer_shift_mm_per_s": -0.26, "quadrupole_splitting_mm_per_s": 2.2, "Vzz_1e21_V_per_m2": 14.2, "asymmetry": 0.08, "Vzz_axis": "at 48° to its shortest bond (to Al)"}}, "mean_isomer_shift_mm_per_s": -0.18}, "structure": {"cell": {"a": 4.191, "b": 6.456, "c": 12.579}, "sites": [["Hf", "2a", 0, 0, 0], ["Ir", "4h", 0, 0.2349, 0.5], ["Ir", "8l", 0, 0.2571, 0.1694], ["Al", "2d", 0.5, 0, 0.5], ["Al", "4i", 0, 0, 0.331], ["Al", "4j", 0.5, 0, 0.1668]], "relaxed_in": "r²SCAN", "starting_structure": "a calculated one from the Alexandria database"}, "ground_state": {"method": "r²SCAN", "program": "dft", "energy_above_hull_meV_per_atom": 40, "magnetic_order": "none"}, "notes_on_the_results": {"notes": ["The parameters are for atoms at rest. Velocities are for the γ ray of 73 keV. The splitting has the sign of eQVzz, for the ground level's tabulated quadrupole moment Q of +751 mb (Stone, IAEA, INDC(NDS)-0833, 2021). A site's number counts its element's sites in the structure's order.", "By Löwdin's projections in the DFT code, Ir1's d orbitals hold 8.13 electrons, and dxy + dx²−y² − (dxz + dyz)/2 − dz² is −0.08, with z along the axis of Vzz; Ir2's d orbitals hold 8.17 electrons, and dxy + dx²−y² − (dxz + dyz)/2 − dz² is −0.07, with z along the axis of Vzz. These counts move charge from anions to cations, so they compare only between sites with like neighbours, and to about 0.03 electron. A positive imbalance makes Vzz more positive, but uneven p orbitals, which aren't counted, often outweigh it.", "The isomer shift is against Ir metal, from the density at the nucleus by a straight line that is fitted to the measured shifts of 7 sites. So few sites make the known error itself unsure, and five of them are complex ions, which we calculated in salts of our own choice."]}, "run_times": {"this_property": ["r²SCAN single point with electric field gradients (12 atoms, 1,080 k-points): 46 s on 4 vCPUs (Intel Xeon).", "r²SCAN single point with electric field gradients on a coarser k-mesh as a check (12 atoms, 480 k-points): 23 s on 4 vCPUs (Intel Xeon).", "r²SCAN single point (12 atoms, 480 k-points): 41 s on 4 vCPUs (Intel Xeon).", "Together these used 7.3 vCPU-minutes."]}}